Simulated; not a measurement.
{"formula": "PrMn2Si2", "space_group": "I4/mmm", "property": "altermagnetism and spin splitting", "method": {"name": "r²SCAN", "program": "our DFT code", "known_error": "Its classing of a given order agreed with a second analysis for all 137 antiferromagnets in our tests, so it is as sure as the calculated order and structure."}, "notes": ["These values belong to the calculated collinear order, which may well not be the real one, and another order would have others.", "In the calculated order, spins are opposed in all of the Mn–Mn pairs at 2.93 Å and in none at 4.15 Å. The real crystal's pattern can be another.", "The class leaves out the moments of the 4f electrons that are held in the core, and so holds only while those have no order of their own.", "The remaining notes are on the crystal's structure and ground state.", "Pr is calculated as trivalent, with its 4f electrons held in the core, so their moment and levels are left out. Its PAW file is pslibrary's, regenerated with an added f projector that was set by agreement with VASP.", "r²SCAN can give a metal moments that are too large, or that the real one lacks, and can choose the wrong order.", "r²SCAN's large moments on Mn made several metals' volumes over 5% too large in our tests."], "caution": "The crystal's structure or ground state is in some doubt; see the notes after the results.", "values": {"is_altermagnet_without_4f_moments": false, "largest_spin_moment_within_a_sphere_without_4f_moments_μB": 3.46}, "structure": {"cell": {"a": 4.149, "c": 10.482}, "sites": [["Pr", "2a", 0, 0, 0], ["Mn", "4d", 0, 0.5, 0.25], ["Si", "4e", 0, 0, 0.382]], "relaxed_in": "r²SCAN", "starting_structure": "a measured one from the Crystallography Open Database"}, "ground_state": {"method": "r²SCAN", "program": "our DFT code", "energy_above_hull_meV_per_atom": 0, "magnetic_order_without_4f_moments": "antiferromagnetic"}, "notes_on_the_results": {"notes": ["It isn't an altermagnet, since an inversion takes one spin's atoms to the other's, which makes the two spins' bands the same at every k-point. None of the orders that were searched is one.", "The remaining notes are on the crystal's structure and ground state.", "Its volume ends 6% larger than in the measured structure from which it began, which is beyond the usual error."]}}